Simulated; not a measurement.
{"material": "amorphous Ge₂₃Te₆₆Se₁₁", "family": "selector and phase-change alloys", "design": {"base": "Te", "second": "Se", "second_percent": 11, "third": "Ge", "third_percent": 23, "fourth": null, "fourth_percent": 0}, "nominal_atomic_percent": {"Ge": 23.0, "Se": 11.0, "Te": 66.0}, "method": "One cell of this glass, which learned potentials quenched from the melt and DFT then relaxed. One cell's values scatter about the glass's. The melts were cooled under a load, which was chosen to bring six trial glasses near their measured densities. So fast a quench leaves more disorder than a real glass has, and the composition may really crystallise or unmix. VASP then calculated the cells in r²SCAN+rVV10 at one k-point, without spin. A cell counts as relaxed if no force is over 0.15 eV/Å. A learned potential proposes how the ions follow a strain or a field, and directions in which it slides are pinned. That can leave one cell's modulus a fifth too high. The moduli are Voigt's averages, an upper bound. Neighbours are counted within 0.4 Å of the sum of their covalent radii but not across four-membered rings, and their means are over the atoms. The mean bond length averages each kind of bond's median. The formation energy is from the elements' crystals and molecules, whose runs had their own cutoff and k-meshes, with no correction. The electrons' responses are plain r²SCAN's. The spectrum is of independent electrons on a finer mesh, with the empty bands raised by HSE06's shift. Tauc's line is fitted where α is 100,000 to 400,000 per cm. The index is at 1550 nm, from that spectrum alone. The index leaves out the defects' absorption, below the Tauc gap or under 0.25 eV in r²SCAN. A nearly gapless cell's index can be a fifth from the others'.", "check_against_measurements": {"summary": "Against measurements on chalcogenide films and glasses, this method's mean error, and its root-mean-square error in a change, were: density 3% low and 4% (32 cases, and 1 with no value); Young's modulus 14% low and 20% (32 cases); index 7% high and 11% (18 cases); dielectric constant κ 4% high and 24% (8 cases, and 2 with no value); Tauc gap 22% low and 29% (27 cases). Over amorphous materials of all sorts, they were 1% high and 2% for 50 bond lengths, and 1% high and 13% for 53 coordination numbers. Between like materials the Tauc gap did no better than predicting no change. There were too few cases to judge dielectric constant κ. No formation energy or thermal conductivity was compared.", "properties": {"density": {"bar": "met", "least_change_taken_as_resolved": "10%"}, "Young's modulus": {"bar": "missed, with an error in a change of 20%, against a bar of 13% and 44% for predicting no change", "least_change_taken_as_resolved": "22%"}, "refractive index": {"bar": "missed, with an error in a change of 11%, against a bar of 3.5% and 22% for predicting no change", "least_change_taken_as_resolved": "13%"}, "mean bond length": {"bar": "missed, with an error in a change of 2.7% among films, against a bar of 2% and 22% for predicting no change", "least_change_taken_as_resolved": "4%"}, "mean coordination number": {"bar": "missed, with an error in a change of 13% (15% among films), against a bar of 10% and 69% for predicting no change", "least_change_taken_as_resolved": "17%"}}, "failed": {"Tauc gap, between like materials": "an error in a change of 29%, against a bar of 9% and 24% for predicting no change"}}, "doubts": ["Its gap in r²SCAN is under 0.25 eV on the spectrum's finer mesh, and defect levels often inflate such a cell's ε∞, which here is 15.4."], "atoms_in_the_cell": {"Ge": 23, "Se": 11, "Te": 66}, "density_g_per_cm3": 5.327, "youngs_modulus_gpa": 19.85, "mean_coordination": 2.52, "mean_bond_length_angstrom": 2.643, "formation_energy_ev_per_atom": 0.03, "static_dielectric_constant": 23.263, "refractive_index": 4.161, "tauc_gap_ev": 0.593, "bulk_modulus_gpa": 15.354, "shear_modulus_gpa": 7.726, "electronic_dielectric_constant": 15.365, "hse06_gap_between_levels_at_gamma_ev": 0.556, "failures": [], "structure_from_the_learned_potential": {"cubic_cell_side_angstrom": 14.93, "positions_angstrom": {"Ge": [[3.456, 11.411, 1.403], [8.419, 0.81, 6.918], [13.751, 4.354, 5.332], [4.059, 3.855, 13.743], [9.357, 2.046, 3.436], [5.496, 5.489, 6.448], [6.44, 9.857, 1.902], [11.044, 3.635, 0.74], [10.567, 2.428, 12.115], [10.346, 5.76, 4.194], [4.785, 10.787, 8.888], [10.791, 11.484, 4.757], [12.518, 0.359, 14.669], [8.51, 5.432, 14.023], [9.406, 13.374, 6.969], [13.919, 5.65, 8.245], [2.914, 9.433, 11.653], [12.44, 13.901, 11.127], [11.44, 6.35, 12.3], [7.165, 13.688, 14.164], [14.475, 8.394, 10.893], [5.756, 2.223, 8.534], [5.779, 1.059, 12.277]], "Se": [[1.76, 7.87, 10.257], [8.965, 4.256, 2.684], [12.341, 11.89, 9.865], [8.47, 12.001, 5.202], [12.093, 4.736, 7.0], [10.67, 6.322, 14.61], [3.165, 11.503, 10.475], [7.907, 0.048, 12.259], [10.853, 4.56, 10.87], [8.982, 3.085, 14.162], [10.097, 2.023, 5.7]], "Te": [[11.52, 1.049, 2.184], [12.309, 10.539, 0.403], [8.061, 5.081, 6.192], [0.23, 13.323, 8.399], [12.976, 8.171, 1.776], [8.817, 13.76, 1.272], [4.827, 4.711, 8.816], [14.187, 1.695, 8.639], [3.982, 6.498, 3.094], [7.305, 0.509, 2.931], [2.335, 2.521, 10.472], [11.59, 0.839, 9.478], [6.514, 6.062, 0.679], [12.072, 12.202, 2.545], [14.85, 14.017, 14.619], [2.941, 12.543, 14.0], [9.737, 8.035, 2.662], [5.943, 3.663, 11.955], [11.213, 9.102, 5.792], [2.179, 2.103, 13.346], [4.32, 0.46, 10.143], [1.367, 10.98, 2.857], [8.267, 1.949, 9.27], [1.364, 10.021, 13.714], [8.324, 9.858, 0.085], [9.181, 12.253, 9.332], [12.988, 8.009, 8.831], [6.459, 12.832, 8.894], [10.932, 13.734, 13.273], [7.262, 8.389, 3.932], [1.259, 6.423, 2.796], [4.702, 7.931, 6.32], [5.155, 8.249, 12.216], [8.513, 9.182, 6.948], [14.336, 1.805, 5.108], [1.102, 4.79, 0.531], [1.579, 9.596, 6.849], [9.942, 8.351, 11.479], [14.514, 11.48, 6.426], [6.808, 11.278, 13.194], [11.846, 13.511, 6.033], [2.471, 2.216, 2.048], [5.56, 3.5, 0.933], [2.869, 6.164, 13.754], [14.595, 1.92, 2.363], [2.495, 14.461, 7.219], [5.94, 1.179, 6.085], [3.03, 14.761, 3.434], [13.779, 8.974, 4.274], [12.882, 2.707, 13.558], [14.446, 3.991, 10.256], [7.911, 6.492, 11.67], [4.538, 4.125, 4.468], [0.824, 5.671, 6.384], [4.195, 8.988, 0.83], [2.121, 2.285, 7.376], [5.574, 12.246, 2.616], [0.498, 13.619, 2.976], [4.863, 0.044, 14.576], [3.77, 11.223, 6.497], [14.162, 10.831, 11.779], [14.902, 14.519, 11.839], [5.32, 8.207, 9.197], [9.015, 6.763, 8.132], [13.978, 6.63, 12.773], [12.802, 5.114, 3.018]]}}, "structure_relaxed_by_dft": {"cubic_cell_side_angstrom": 15.062, "positions_angstrom": {"Ge": [[3.474, 11.401, 1.412], [8.447, 0.852, 6.984], [13.863, 4.33, 5.355], [4.128, 3.954, 13.871], [9.523, 2.038, 3.446], [5.451, 5.608, 6.489], [6.644, 10.194, 2.005], [11.193, 3.665, 0.773], [10.778, 2.51, 12.248], [10.518, 5.695, 4.279], [4.753, 10.923, 8.988], [10.785, 11.65, 4.715], [12.649, 0.453, 14.739], [8.626, 5.421, 14.098], [9.327, 13.534, 7.0], [14.043, 5.624, 8.328], [2.927, 9.463, 11.683], [12.511, 13.901, 11.217], [11.548, 6.428, 12.377], [7.288, 13.93, 14.245], [14.564, 8.465, 10.946], [5.798, 2.388, 8.614], [5.869, 1.15, 12.347]], "Se": [[1.714, 7.874, 10.357], [9.128, 4.25, 2.695], [12.381, 11.768, 10.136], [8.423, 12.249, 5.152], [12.223, 4.735, 7.056], [10.802, 6.291, 14.704], [2.991, 11.535, 10.467], [7.998, 0.112, 12.274], [10.976, 4.628, 10.951], [9.124, 3.073, 14.242], [10.139, 2.05, 5.743]], "Te": [[11.753, 1.088, 2.178], [12.5, 10.674, 0.429], [8.055, 5.347, 6.098], [0.07, 13.282, 8.552], [13.309, 8.31, 1.737], [8.874, 13.961, 1.302], [4.81, 4.831, 8.878], [14.155, 1.552, 8.681], [4.055, 6.379, 3.146], [7.412, 0.611, 2.916], [2.223, 2.476, 10.59], [11.583, 0.574, 9.483], [6.655, 6.021, 0.663], [12.21, 12.329, 2.554], [14.96, 14.193, 14.603], [2.892, 12.413, 14.098], [9.869, 7.99, 2.788], [6.029, 3.763, 12.066], [11.143, 9.179, 5.748], [2.328, 2.13, 13.564], [4.402, 0.613, 10.191], [1.357, 10.984, 2.827], [8.334, 2.22, 9.231], [1.446, 9.97, 13.817], [8.562, 10.102, 0.199], [9.085, 12.237, 9.28], [13.066, 7.986, 8.907], [6.438, 12.851, 9.696], [11.026, 13.932, 13.39], [7.413, 8.395, 3.946], [1.349, 6.528, 2.852], [4.819, 8.13, 6.283], [5.205, 8.401, 12.244], [8.472, 9.484, 6.798], [14.377, 1.765, 5.148], [1.163, 4.869, 0.599], [1.783, 9.731, 6.748], [10.053, 8.471, 11.675], [14.739, 11.536, 6.428], [7.044, 11.447, 13.424], [11.816, 13.525, 6.25], [2.648, 2.049, 2.195], [5.68, 3.491, 0.879], [2.913, 6.257, 13.98], [14.908, 1.949, 2.439], [2.364, 14.453, 7.427], [5.963, 1.192, 6.246], [3.002, 14.737, 3.632], [13.798, 9.088, 4.311], [13.069, 2.855, 13.777], [14.483, 3.849, 10.313], [8.032, 6.578, 11.787], [4.388, 4.093, 4.655], [0.788, 5.68, 6.439], [4.506, 9.068, 0.963], [2.04, 2.161, 7.578], [5.476, 12.549, 2.618], [0.53, 13.639, 2.856], [4.926, 0.07, 14.563], [3.946, 11.419, 6.534], [14.224, 10.871, 11.937], [14.901, 14.8, 11.861], [5.391, 8.373, 9.233], [9.007, 7.008, 8.05], [14.092, 6.695, 12.825], [12.946, 5.142, 3.029]]}}, "run_times": ["melt and quench on a learned NEP in LAMMPS, and an anneal on PET-MAD-S 1.6, 6 runs (100 atoms): 944 to 1,120 s each on 4 vCPUs (AMD EPYC).", "r²SCAN+rVV10 relaxation in VASP, 6 runs (100 atoms): 787 to 1,948 s each on 16 vCPUs (AMD EPYC, Intel Xeon).", "r²SCAN response to a field in VASP, with no result, 2 runs: 118 to 10,200 s each on 16 vCPUs (AMD EPYC, Intel Xeon).", "r²SCAN+rVV10 elastic constants in VASP, 6 runs (100 atoms): 892 to 1,640 s each on 16 vCPUs (AMD EPYC).", "HSE06 levels in VASP, 4 runs (100 atoms): 229 to 335 s each on 16 vCPUs (AMD EPYC, Intel Xeon).", "r²SCAN optical spectrum in VASP, 4 runs (100 atoms): 431 to 836 s each on 16 vCPUs (AMD EPYC, Intel Xeon).", "r²SCAN response to a field in VASP, 2 runs (100 atoms): 2,555 to 3,770 s each on 16 vCPUs (AMD EPYC).", "r²SCAN+rVV10 force constants in VASP, 2 runs (100 atoms): 914 to 1,105 s each on 16 vCPUs (AMD EPYC)."]}